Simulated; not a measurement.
{"formula": "ZrNbTe4", "space_group": "C2/m", "property": "electric field gradients and quadrupole couplings", "method": {"name": "r²SCAN+rVV10", "program": "dft", "known_error": "In our tests on 74 crystals, 83 quadrupole couplings of various elements lay typically 10% from the measured ones, and within 25% four times in five, though small ones can be far off."}, "notes": ["The gradients are for atoms at rest. Vzz is the tensor's principal value of largest size. A coupling is the size of eQVzz/h, for the isotope's tabulated quadrupole moment Q (Stone, IAEA, INDC(NDS)-0833, 2021). A site's number counts its element's sites in the structure's order.", "Spin–orbit coupling is left out, which can move the gradients at and beside Te. In our tests it moved some heavy elements' by next to nothing, and Bi's in Bi₂Se₃ by over half."], "caution": "Some of these results are doubtful; see the notes after them.", "values": {"sites": {"Zr": {"Vzz_1e21_V_per_m2": -6.08, "asymmetry": 0.25, "isotope": "91Zr", "quadrupole_coupling_size_MHz": 25.9, "highest_NQR_line_MHz": 7.67}, "Nb": {"Vzz_1e21_V_per_m2": -6.45, "asymmetry": 0.37, "Vzz_axis": "at 50° to its shortest bond (to Te)", "isotope": "93Nb", "quadrupole_coupling_size_MHz": 49.9, "highest_NQR_line_MHz": 8.22}, "Te1": {"Vzz_1e21_V_per_m2": -8.97, "asymmetry": 0.62}, "Te2": {"Vzz_1e21_V_per_m2": -6.17, "asymmetry": 0.92}}}, "structure": {"cell": {"a": 15.107, "b": 3.826, "c": 6.633, "beta": 115.82}, "sites": [["Zr", "2a", 0, 0, 0], ["Nb", "2d", 0, 0.5, 0.5], ["Te", "4i", 0.1315, 0, 0.791], ["Te", "4i", 0.3665, 0, 0.6943]], "relaxed_in": "r²SCAN+rVV10", "starting_structure": "a calculated one, made by putting other elements into a structure from the Materials Project or the Crystallography Open Database and relaxing it with the learned potential PET-OMat"}, "ground_state": {"method": "r²SCAN+rVV10", "program": "dft", "energy_above_hull_meV_per_atom": 47, "magnetic_order": "none"}, "notes_on_the_results": {"notes": ["By Löwdin's projections, Nb's d orbitals hold 4.23 electrons, and dxy + dx²−y² − (dxz + dyz)/2 − dz² is −0.11, with z along the axis of Vzz. These counts move charge from anions to cations, so they compare only between sites with like neighbours, and to about 0.03 electron. A positive imbalance makes Vzz more positive, but uneven p orbitals, which aren't counted, often outweigh it.", "At Zr, Te1 and Te2, a coarser mesh of k-points may change the gradient by up to a quarter, or by 0.04 × 10²¹ V/m² where it is small.", "Where the asymmetry is near 1, Vzz's sign and axis say little."]}, "run_times": {"this_property": ["r²SCAN+rVV10 single point with electric field gradients, 2 runs (6 atoms): 15 s (1,080 k-points) and 32 s (3,024 k-points) on 16 vCPUs (AMD EPYC).", "r²SCAN+rVV10 single point (6 atoms, 512 k-points): 12 s on 16 vCPUs (AMD EPYC).", "Together these used 16 vCPU-minutes."]}}